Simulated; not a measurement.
{"material": "amorphous Sc₂Ti₂O₇ on 4H-SiC", "family": "amorphous insulators on GaN and silicon carbide", "design": {"channel": "4H-SiC", "host": "Ti", "guest": "Sc", "share": 0.5, "nitrogen": 0}, "what": "one periodic stack of amorphous Sc₂Ti₂O₇ and 4H-SiC(0001), with two interfaces", "formula": "Sc18Ti18C120H24O75Si120", "method": "Quenched from the melt with the learned potential PET-MAD, and partly relaxed in r²SCAN with the channel's inner planes held. The barriers use this stack's line-up, HSE06 edges for the channel, and dielectric-dependent PBE0 edges for the vibrating glass. The channel is two mirrored halves, whose backs are capped with hydrogen and face each other across a gap.", "check_against_measurements": {"summary": "Barriers for holes were compared with 18 photoemission values from three groups, mostly of simple oxides on GaN. A change of insulator within one group's values was 0.63 eV off, against 1.03 eV for predicting no change, but among the metal oxides alone it was hardly better than predicting no change. Barriers for electrons failed the same check (1.6 eV off, no better than no change), and oxynitrides, the interface's own dipole and the other properties are unchecked.", "properties": {"barrier for holes": {"bar": "missed, with an error in a change of 0.63 eV, where 0.5 was allowed and predicting no change gives 1.03", "least_change_taken_as_resolved": "0.65 eV"}}, "failed": {"barrier for electrons": "an error in a change of 1.63 eV, against a bar of 0.50 and 1.60 for predicting no change"}}, "known_limit": "Against 12 measured cases on GaN and SiC, ten of this method's conduction edges were within about 0.8 eV, as often high as low. MgO's was about 3 eV too low, and that of an oxide of Al and Ti 1.5 eV too high. So a change in the barrier for electrons between insulators was no better than predicting none.", "caveats": ["By our own rule, a cell is partly crystallised if its cations' strongest Bragg peak is over half a perfect crystal's. Glassy ones have 0.15 to 0.4 of it, and some lie between.", "The hybrid's gaps of these glasses can miss those of real films by about 2 eV either way. Silica's is 9.9 eV against a measured 8.9 (Afanas'ev and Stesmans, 2000), and MgO's barriers on GaN are 2.3 eV for holes and 0.1 for electrons, against a measured 1.2 and 2.8 (Supardan and colleagues, 2019)."], "quench_ps": 14.1, "partly_crystallised": false, "strongest_bragg_peak_of_the_cations": 0.36, "barriers_ev": {"electrons": 0.382, "holes": 1.568}, "r2scan_gap_at_one_k_point_ev": 1.538, "largest_force_left_ev_angstrom": 0.108, "structure_from_learned_potential": {"lattice_angstrom": [[9.228, 5.328, 0.0], [-9.228, 5.328, 0.0], [0.0, 0.0, 45.338]], "sites_fractional": [["Si", 0.0026, 0.4969, 0.6087], ["Si", 0.1638, 0.8336, 0.6057], ["Si", 0.9998, 0.0057, 0.6047], ["Si", 0.1714, 0.3371, 0.6037], ["Si", 0.3362, 0.6741, 0.6039], ["Si", 0.3359, 0.1714, 0.6049], ["Si", 0.5034, 0.5045, 0.6029], ["Si", 0.6704, 0.8376, 0.6031], ["Si", 0.4988, 0.0024, 0.6036], ["Si", 0.6654, 0.3352, 0.6041], ["Si", 0.834, 0.6708, 0.6049], ["Si", 0.8301, 0.1665, 0.6042], ["C", 0.1649, 0.6661, 0.5918], ["C", 0.3315, 0.0015, 0.5912], ["C", 0.1688, 0.1689, 0.5905], ["C", 0.3366, 0.5061, 0.5902], ["C", 0.5027, 0.8378, 0.5901], ["C", 0.501, 0.3367, 0.5901], ["C", 0.6688, 0.6696, 0.5898], ["C", 0.8345, 0.0037, 0.5898], ["C", 0.6656, 0.1695, 0.5901], ["C", 0.8368, 0.5024, 0.5929], ["C", 0.9993, 0.837, 0.5911], ["C", 0.0005, 0.3334, 0.5917], ["Si", 0.1655, 0.6658, 0.5497], ["Si", 0.3325, 0.0001, 0.5493], ["Si", 0.1669, 0.1666, 0.549], ["Si", 0.3338, 0.5012, 0.5487], ["Si", 0.5003, 0.8341, 0.5486], ["Si", 0.5, 0.3336, 0.5487], ["Si", 0.6672, 0.6671, 0.5485], ["Si", 0.8338, 0.0008, 0.5486], ["Si", 0.6664, 0.1671, 0.5487], ["Si", 0.8347, 0.5006, 0.5499], ["Si", 0.9998, 0.834, 0.5493], ["Si", 1.0, 0.3337, 0.5495], ["C", 0.1667, 0.5, 0.5351], ["C", 0.3333, 0.8333, 0.5351], ["C", 0.1667, 1.0, 0.5351], ["C", 0.3333, 0.3333, 0.5351], ["C", 0.5, 0.6667, 0.5351], ["C", 0.5, 0.1667, 0.5351], ["C", 0.6667, 0.5, 0.5351], ["C", 0.8333, 0.8333, 0.5351], ["C", 0.6667, 1.0, 0.5351], ["C", 0.8333, 0.3333, 0.5351], ["C", 0.0, 0.6667, 0.5351], ["C", 0.0, 0.1667, 0.5351], ["Si", 0.1667, 0.5, 0.4934], ["Si", 0.3333, 0.8333, 0.4934], ["Si", 0.1667, 1.0, 0.4934], ["Si", 0.3333, 0.3333, 0.4934], ["Si", 0.5, 0.6667, 0.4934], ["Si", 0.5, 0.1667, 0.4934], ["Si", 0.6667, 0.5, 0.4934], ["Si", 0.8333, 0.8333, 0.4934], ["Si", 0.6667, 1.0, 0.4934], ["Si", 0.8333, 0.3333, 0.4934], ["Si", 0.0, 0.6667, 0.4934], ["Si", 0.0, 0.1667, 0.4934], ["C", 0.1667, 0.6667, 0.4795], ["C", 0.3333, 0.0, 0.4795], ["C", 0.1667, 0.1667, 0.4795], ["C", 0.3333, 0.5, 0.4795], ["C", 0.5, 0.8333, 0.4795], ["C", 0.5, 0.3333, 0.4795], ["C", 0.6667, 0.6667, 0.4795], ["C", 0.8333, 0.0, 0.4795], ["C", 0.6667, 0.1667, 0.4795], ["C", 0.8333, 0.5, 0.4795], ["C", 0.0, 0.8333, 0.4795], ["C", 0.0, 0.3333, 0.4795], ["Si", 0.1667, 0.6667, 0.4378], ["Si", 0.3333, 0.0, 0.4378], ["Si", 0.1667, 0.1667, 0.4378], ["Si", 0.3333, 0.5, 0.4378], ["Si", 0.5, 0.8333, 0.4378], ["Si", 0.5, 0.3333, 0.4378], ["Si", 0.6667, 0.6667, 0.4378], ["Si", 0.8333, 0.0, 0.4378], ["Si", 0.6667, 0.1667, 0.4378], ["Si", 0.8333, 0.5, 0.4378], ["Si", 0.0, 0.8333, 0.4378], ["Si", 0.0, 0.3333, 0.4378], ["C", 1.0, 0.5, 0.4241], ["C", 0.1667, 0.8333, 0.4241], ["C", 0.0, 0.0, 0.4241], ["C", 0.1667, 0.3333, 0.4241], ["C", 0.3333, 0.6667, 0.4241], ["C", 0.3333, 0.1667, 0.4241], ["C", 0.5, 0.5, 0.4241], ["C", 0.6667, 0.8333, 0.4241], ["C", 0.5, 1.0, 0.4241], ["C", 0.6667, 0.3333, 0.4241], ["C", 0.8333, 0.6667, 0.4241], ["C", 0.8333, 0.1667, 0.4241], ["Si", 1.0, 0.5, 0.3823], ["Si", 0.1667, 0.8333, 0.3823], ["Si", 0.0, 0.0, 0.3823], ["Si", 0.1667, 0.3333, 0.3823], ["Si", 0.3333, 0.6667, 0.3823], ["Si", 0.3333, 0.1667, 0.3823], ["Si", 0.5, 0.5, 0.3823], ["Si", 0.6667, 0.8333, 0.3823], ["Si", 0.5, 1.0, 0.3823], ["Si", 0.6667, 0.3333, 0.3823], ["Si", 0.8333, 0.6667, 0.3823], ["Si", 0.8333, 0.1667, 0.3823], ["C", 0.1667, 0.6667, 0.3684], ["C", 0.3333, 0.0, 0.3684], ["C", 0.1667, 0.1667, 0.3684], ["C", 0.3333, 0.5, 0.3684], ["C", 0.5, 0.8333, 0.3684], ["C", 0.5, 0.3333, 0.3684], ["C", 0.6667, 0.6667, 0.3684], ["C", 0.8333, 0.0, 0.3684], ["C", 0.6667, 0.1667, 0.3684], ["C", 0.8333, 0.5, 0.3684], ["C", 0.0, 0.8333, 0.3684], ["C", 0.0, 0.3333, 0.3684], ["H", 0.1667, 0.6667, 0.3448], ["H", 0.3333, 0.0, 0.3448], ["H", 0.1667, 0.1667, 0.3448], ["H", 0.3333, 0.5, 0.3448], ["H", 0.5, 0.8333, 0.3448], ["H", 0.5, 0.3333, 0.3448], ["H", 0.6667, 0.6667, 0.3448], ["H", 0.8333, 0.0, 0.3448], ["H", 0.6667, 0.1667, 0.3448], ["H", 0.8333, 0.5, 0.3448], ["H", 0.0, 0.8333, 0.3448], ["H", 0.0, 0.3333, 0.3448], ["Si", 0.0001, 0.5028, 0.0014], ["Si", 0.1653, 0.8337, 0.0023], ["Si", 0.0, 0.9996, 0.9984], ["Si", 0.1649, 0.3337, 0.9988], ["Si", 0.334, 0.6735, 0.9982], ["Si", 0.3319, 0.1632, 0.0005], ["Si", 0.4966, 0.495, 0.0001], ["Si", 0.6662, 0.8312, 0.9995], ["Si", 0.5056, 0.0017, 0.9982], ["Si", 0.6618, 0.3309, 0.9982], ["Si", 0.8338, 0.6675, 0.9986], ["Si", 0.8358, 0.1737, 0.0001], ["C", 0.1675, 0.6675, 0.0143], ["C", 0.3365, 0.9991, 0.0137], ["C", 0.166, 0.1675, 0.0131], ["C", 0.3319, 0.503, 0.0119], ["C", 0.5008, 0.8343, 0.0131], ["C", 0.4979, 0.3305, 0.014], ["C", 0.6653, 0.6646, 0.0135], ["C", 0.8333, 0.0018, 0.0121], ["C", 0.6667, 0.1682, 0.0135], ["C", 0.8305, 0.4985, 0.0127], ["C", 0.9982, 0.8338, 0.0142], ["C", 0.0021, 0.3367, 0.0143], ["Si", 0.1672, 0.6666, 0.0559], ["Si", 0.3346, 0.0002, 0.0555], ["Si", 0.1664, 0.1669, 0.0551], ["Si", 0.333, 0.5008, 0.0548], ["Si", 0.4999, 0.8334, 0.0551], ["Si", 0.4999, 0.3328, 0.0555], ["Si", 0.6666, 0.6663, 0.0552], ["Si", 0.8334, 0.0002, 0.0548], ["Si", 0.6663, 0.1669, 0.0552], ["Si", 0.8323, 0.4994, 0.055], ["Si", 0.9992, 0.8335, 0.0555], ["Si", 0.0005, 0.3338, 0.0557], ["C", 0.1667, 0.5, 0.0693], ["C", 0.3333, 0.8333, 0.0693], ["C", 0.1667, 1.0, 0.0693], ["C", 0.3333, 0.3333, 0.0693], ["C", 0.5, 0.6667, 0.0693], ["C", 0.5, 0.1667, 0.0693], ["C", 0.6667, 0.5, 0.0693], ["C", 0.8333, 0.8333, 0.0693], ["C", 0.6667, 1.0, 0.0693], ["C", 0.8333, 0.3333, 0.0693], ["C", 0.0, 0.6667, 0.0693], ["C", 0.0, 0.1667, 0.0693], ["Si", 0.1667, 0.5, 0.1111], ["Si", 0.3333, 0.8333, 0.1111], ["Si", 0.1667, 1.0, 0.1111], ["Si", 0.3333, 0.3333, 0.1111], ["Si", 0.5, 0.6667, 0.1111], ["Si", 0.5, 0.1667, 0.1111], ["Si", 0.6667, 0.5, 0.1111], ["Si", 0.8333, 0.8333, 0.1111], ["Si", 0.6667, 1.0, 0.1111], ["Si", 0.8333, 0.3333, 0.1111], ["Si", 0.0, 0.6667, 0.1111], ["Si", 0.0, 0.1667, 0.1111], ["C", 0.1667, 0.6667, 0.125], ["C", 0.3333, 0.0, 0.125], ["C", 0.1667, 0.1667, 0.125], ["C", 0.3333, 0.5, 0.125], ["C", 0.5, 0.8333, 0.125], ["C", 0.5, 0.3333, 0.125], ["C", 0.6667, 0.6667, 0.125], ["C", 0.8333, 0.0, 0.125], ["C", 0.6667, 0.1667, 0.125], ["C", 0.8333, 0.5, 0.125], ["C", 0.0, 0.8333, 0.125], ["C", 0.0, 0.3333, 0.125], ["Si", 0.1667, 0.6667, 0.1666], ["Si", 0.3333, 0.0, 0.1666], ["Si", 0.1667, 0.1667, 0.1666], ["Si", 0.3333, 0.5, 0.1666], ["Si", 0.5, 0.8333, 0.1666], ["Si", 0.5, 0.3333, 0.1666], ["Si", 0.6667, 0.6667, 0.1666], ["Si", 0.8333, 0.0, 0.1666], ["Si", 0.6667, 0.1667, 0.1666], ["Si", 0.8333, 0.5, 0.1666], ["Si", 0.0, 0.8333, 0.1666], ["Si", 0.0, 0.3333, 0.1666], ["C", 1.0, 0.5, 0.1804], ["C", 0.1667, 0.8333, 0.1804], ["C", 0.0, 0.0, 0.1804], ["C", 0.1667, 0.3333, 0.1804], ["C", 0.3333, 0.6667, 0.1804], ["C", 0.3333, 0.1667, 0.1804], ["C", 0.5, 0.5, 0.1804], ["C", 0.6667, 0.8333, 0.1804], ["C", 0.5, 1.0, 0.1804], ["C", 0.6667, 0.3333, 0.1804], ["C", 0.8333, 0.6667, 0.1804], ["C", 0.8333, 0.1667, 0.1804], ["Si", 1.0, 0.5, 0.2221], ["Si", 0.1667, 0.8333, 0.2221], ["Si", 0.0, 0.0, 0.2221], ["Si", 0.1667, 0.3333, 0.2221], ["Si", 0.3333, 0.6667, 0.2221], ["Si", 0.3333, 0.1667, 0.2221], ["Si", 0.5, 0.5, 0.2221], ["Si", 0.6667, 0.8333, 0.2221], ["Si", 0.5, 1.0, 0.2221], ["Si", 0.6667, 0.3333, 0.2221], ["Si", 0.8333, 0.6667, 0.2221], ["Si", 0.8333, 0.1667, 0.2221], ["C", 0.1667, 0.6667, 0.2361], ["C", 0.3333, 0.0, 0.2361], ["C", 0.1667, 0.1667, 0.2361], ["C", 0.3333, 0.5, 0.2361], ["C", 0.5, 0.8333, 0.2361], ["C", 0.5, 0.3333, 0.2361], ["C", 0.6667, 0.6667, 0.2361], ["C", 0.8333, 0.0, 0.2361], ["C", 0.6667, 0.1667, 0.2361], ["C", 0.8333, 0.5, 0.2361], ["C", 0.0, 0.8333, 0.2361], ["C", 0.0, 0.3333, 0.2361], ["H", 0.1667, 0.6667, 0.2597], ["H", 0.3333, 0.0, 0.2597], ["H", 0.1667, 0.1667, 0.2597], ["H", 0.3333, 0.5, 0.2597], ["H", 0.5, 0.8333, 0.2597], ["H", 0.5, 0.3333, 0.2597], ["H", 0.6667, 0.6667, 0.2597], ["H", 0.8333, 0.0, 0.2597], ["H", 0.6667, 0.1667, 0.2597], ["H", 0.8333, 0.5, 0.2597], ["H", 0.0, 0.8333, 0.2597], ["H", 0.0, 0.3333, 0.2597], ["Sc", 0.4854, 0.0492, 0.7334], ["O", 0.998, 0.0213, 0.6408], ["O", 0.9145, 0.8708, 0.8022], ["O", 0.1502, 0.8244, 0.641], ["O", 0.2553, 0.0596, 0.8542], ["Sc", 0.3429, 0.5172, 0.6645], ["Ti", 0.5028, 0.8387, 0.8406], ["O", 0.0137, 0.517, 0.9641], ["O", 0.5509, 0.6938, 0.91], ["O", 0.3462, 0.9724, 0.7733], ["O", 0.6423, 0.3152, 0.9619], ["O", 0.5166, 0.6904, 0.8534], ["Ti", 0.5203, 0.5513, 0.8784], ["O", 0.0252, 0.1535, 0.8709], ["O", 0.0902, 0.0463, 0.7519], ["O", 0.9989, 0.4035, 0.7313], ["Ti", 0.2526, 0.7667, 0.7848], ["O", 0.3533, 0.3466, 0.6857], ["O", 0.3878, 0.8912, 0.8624], ["O", 0.5344, 0.2083, 0.6897], ["O", 0.7876, 0.4891, 0.812], ["O", 0.2358, 0.3455, 0.7475], ["O", 0.6484, 0.3226, 0.6405], ["O", 0.3315, 0.7021, 0.961], ["O", 0.544, 0.8984, 0.7437], ["Sc", 0.1747, 0.1651, 0.6686], ["O", 0.8122, 0.2952, 0.6897], ["O", 0.1095, 0.9819, 0.6908], ["O", 0.1487, 0.3334, 0.9624], ["O", 0.7598, 0.7907, 0.749], ["O", 0.8223, 0.0445, 0.7206], ["Sc", 0.6824, 0.1767, 0.9343], ["Ti", 0.8566, 0.201, 0.7433], ["Ti", 0.6764, 0.6906, 0.666], ["O", 0.023, 0.228, 0.6823], ["Sc", 0.6575, 0.3339, 0.783], ["O", 0.632, 0.0017, 0.6842], ["Ti", 0.3217, 0.058, 0.8114], ["O", 0.5149, 0.1738, 0.8192], ["O", 0.6376, 0.5234, 0.691], ["Sc", 0.4667, 0.2921, 0.9327], ["O", 0.4962, 0.0018, 0.6398], ["Sc", 0.1573, 0.9231, 0.7302], ["O", 0.2692, 0.1787, 0.7976], ["O", 0.3266, 0.1465, 0.9644], ["Sc", 0.161, 0.9886, 0.9399], ["O", 0.8298, 0.668, 0.9629], ["O", 0.7598, 0.301, 0.8618], ["Sc", 0.2752, 0.5357, 0.7346], ["Sc", 0.0073, 0.7894, 0.6724], ["Sc", 0.8337, 0.146, 0.8761], ["O", 0.5292, 0.0039, 0.9619], ["Sc", 0.6445, 0.5545, 0.7389], ["O", 0.9748, 0.661, 0.8534], ["Ti", 0.6299, 0.823, 0.7256], ["O", 0.5181, 0.7206, 0.6839], ["O", 0.6841, 0.2016, 0.7526], ["O", 0.3574, 0.892, 0.6981], ["O", 0.3415, 0.1238, 0.7306], ["Sc", 0.5481, 0.1256, 0.8638], ["O", 0.3461, 0.1911, 0.641], ["Ti", 0.5103, 0.3446, 0.6709], ["Ti", 0.2105, 0.1948, 0.8739], ["Ti", 0.7974, 0.488, 0.8519], ["O", 0.6685, 0.0168, 0.9071], ["Ti", 0.9119, 0.9586, 0.7698], ["O", 0.806, 0.1539, 0.64], ["O", 0.6563, 0.8146, 0.9632], ["O", 0.5333, 0.1845, 0.9063], ["O", 0.6597, 0.5348, 0.8578], ["O", 0.1679, 0.8156, 0.9112], ["Ti", 0.0021, 0.5964, 0.746], ["O", 0.4009, 0.7736, 0.8056], ["O", 0.1404, 0.5335, 0.9174], ["O", 0.1606, 0.828, 0.9662], ["O", 0.8492, 0.2083, 0.9645], ["O", 0.0104, 0.9952, 0.9626], ["O", 0.0446, 0.7793, 0.7623], ["O", 0.1847, 0.8484, 0.8178], ["Ti", 0.0124, 0.3922, 0.6832], ["O", 0.8033, 0.5098, 0.7529], ["Ti", 0.6651, 0.18, 0.6668], ["O", 0.1961, 0.3495, 0.6392], ["Sc", 0.9663, 0.7096, 0.8059], ["O", 0.349, 0.6887, 0.6401], ["O", 0.8085, 0.8244, 0.6885], ["Ti", 0.0217, 0.3679, 0.9407], ["O", 0.6625, 0.0215, 0.8466], ["O", 0.6842, 0.8392, 0.639], ["O", 0.2357, 0.6906, 0.7471], ["O", 0.4909, 0.4761, 0.9642], ["O", 0.4963, 0.6222, 0.7351], ["Sc", 0.8411, 0.0286, 0.6737], ["Sc", 0.1776, 0.8382, 0.8647], ["O", 0.5155, 0.5129, 0.6398], ["Ti", 0.2952, 0.2266, 0.7576], ["O", 0.2468, 0.1581, 0.9108], ["Sc", 0.5409, 0.8469, 0.9327], ["O", 0.8256, 0.6787, 0.6414], ["O", 0.892, 0.1255, 0.7753], ["O", 0.5142, 0.3707, 0.7622], ["O", 0.0643, 0.5948, 0.7887], ["O", 0.3456, 0.3862, 0.8701], ["O", 0.5828, 0.4751, 0.9108], ["Sc", 0.6522, 0.6315, 0.9411], ["O", 0.2069, 0.5256, 0.6924], ["Ti", 0.446, 0.8548, 0.6704], ["Ti", 0.1654, 0.6838, 0.9393], ["O", 0.0042, 0.4764, 0.6448], ["O", 0.0261, 0.6946, 0.7089], ["O", 0.8912, 0.282, 0.9117]]}, "structure_after_r2scan": {"lattice_angstrom": [[9.228, 5.328, 0.0], [-9.228, 5.328, 0.0], [0.0, 0.0, 45.338]], "sites_fractional": [["Si", 0.0018, 0.4985, 0.6052], ["Si", 0.1643, 0.8315, 0.6053], ["Si", 0.0001, 0.001, 0.6054], ["Si", 0.1677, 0.3365, 0.6041], ["Si", 0.3357, 0.6716, 0.6047], ["Si", 0.3352, 0.1693, 0.6049], ["Si", 0.5014, 0.5016, 0.6033], ["Si", 0.6692, 0.8356, 0.6042], ["Si", 0.4998, 0.0019, 0.604], ["Si", 0.6658, 0.3336, 0.604], ["Si", 0.8328, 0.6673, 0.604], ["Si", 0.8336, 0.1675, 0.6043], ["C", 0.1673, 0.6666, 0.5911], ["C", 0.3322, 0.0006, 0.5913], ["C", 0.1676, 0.1683, 0.5914], ["C", 0.335, 0.5033, 0.5909], ["C", 0.5021, 0.836, 0.5907], ["C", 0.5007, 0.3349, 0.5903], ["C", 0.667, 0.6679, 0.5903], ["C", 0.8345, 0.0018, 0.5909], ["C", 0.6672, 0.168, 0.5906], ["C", 0.8345, 0.5006, 0.5915], ["C", 0.9992, 0.8342, 0.5909], ["C", 0.0001, 0.3327, 0.5904], ["Si", 0.1667, 0.6664, 0.5493], ["Si", 0.3327, 0.9999, 0.5493], ["Si", 0.1666, 0.1666, 0.5493], ["Si", 0.3335, 0.5007, 0.549], ["Si", 0.5003, 0.8337, 0.549], ["Si", 0.4999, 0.3334, 0.5487], ["Si", 0.6667, 0.667, 0.5487], ["Si", 0.8337, 0.0003, 0.5491], ["Si", 0.6668, 0.1668, 0.5489], ["Si", 0.8338, 0.5001, 0.5492], ["Si", 0.9998, 0.8335, 0.5492], ["Si", 0.9999, 0.333, 0.5489], ["C", 0.1667, 0.5, 0.5351], ["C", 0.3333, 0.8333, 0.5351], ["C", 0.1667, 1.0, 0.5351], ["C", 0.3333, 0.3333, 0.5351], ["C", 0.5, 0.6667, 0.5351], ["C", 0.5, 0.1667, 0.5351], ["C", 0.6667, 0.5, 0.5351], ["C", 0.8333, 0.8333, 0.5351], ["C", 0.6667, 1.0, 0.5351], ["C", 0.8333, 0.3333, 0.5351], ["C", 0.0, 0.6667, 0.5351], ["C", 0.0, 0.1667, 0.5351], ["Si", 0.1667, 0.5, 0.4934], ["Si", 0.3333, 0.8333, 0.4934], ["Si", 0.1667, 1.0, 0.4934], ["Si", 0.3333, 0.3333, 0.4934], ["Si", 0.5, 0.6667, 0.4934], ["Si", 0.5, 0.1667, 0.4934], ["Si", 0.6667, 0.5, 0.4934], ["Si", 0.8333, 0.8333, 0.4934], ["Si", 0.6667, 1.0, 0.4934], ["Si", 0.8333, 0.3333, 0.4934], ["Si", 0.0, 0.6667, 0.4934], ["Si", 0.0, 0.1667, 0.4934], ["C", 0.1667, 0.6667, 0.4795], ["C", 0.3333, 0.0, 0.4795], ["C", 0.1667, 0.1667, 0.4795], ["C", 0.3333, 0.5, 0.4795], ["C", 0.5, 0.8333, 0.4795], ["C", 0.5, 0.3333, 0.4795], ["C", 0.6667, 0.6667, 0.4795], ["C", 0.8333, 0.0, 0.4795], ["C", 0.6667, 0.1667, 0.4795], ["C", 0.8333, 0.5, 0.4795], ["C", 0.0, 0.8333, 0.4795], ["C", 0.0, 0.3333, 0.4795], ["Si", 0.1667, 0.6667, 0.4378], ["Si", 0.3333, 0.0, 0.4378], ["Si", 0.1667, 0.1667, 0.4378], ["Si", 0.3333, 0.5, 0.4378], ["Si", 0.5, 0.8333, 0.4378], ["Si", 0.5, 0.3333, 0.4378], ["Si", 0.6667, 0.6667, 0.4378], ["Si", 0.8333, 0.0, 0.4378], ["Si", 0.6667, 0.1667, 0.4378], ["Si", 0.8333, 0.5, 0.4378], ["Si", 0.0, 0.8333, 0.4378], ["Si", 0.0, 0.3333, 0.4378], ["C", 1.0, 0.5, 0.4241], ["C", 0.1667, 0.8333, 0.4241], ["C", 0.0, 0.0, 0.4241], ["C", 0.1667, 0.3333, 0.4241], ["C", 0.3333, 0.6667, 0.4241], ["C", 0.3333, 0.1667, 0.4241], ["C", 0.5, 0.5, 0.4241], ["C", 0.6667, 0.8333, 0.4241], ["C", 0.5, 1.0, 0.4241], ["C", 0.6667, 0.3333, 0.4241], ["C", 0.8333, 0.6667, 0.4241], ["C", 0.8333, 0.1667, 0.4241], ["Si", 1.0, 0.5, 0.3823], ["Si", 0.1667, 0.8333, 0.3823], ["Si", 0.0, 0.0, 0.3823], ["Si", 0.1667, 0.3333, 0.3823], ["Si", 0.3333, 0.6667, 0.3823], ["Si", 0.3333, 0.1667, 0.3823], ["Si", 0.5, 0.5, 0.3823], ["Si", 0.6667, 0.8333, 0.3823], ["Si", 0.5, 1.0, 0.3823], ["Si", 0.6667, 0.3333, 0.3823], ["Si", 0.8333, 0.6667, 0.3823], ["Si", 0.8333, 0.1667, 0.3823], ["C", 0.1667, 0.6667, 0.3684], ["C", 0.3333, 0.0, 0.3684], ["C", 0.1667, 0.1667, 0.3684], ["C", 0.3333, 0.5, 0.3684], ["C", 0.5, 0.8333, 0.3684], ["C", 0.5, 0.3333, 0.3684], ["C", 0.6667, 0.6667, 0.3684], ["C", 0.8333, 0.0, 0.3684], ["C", 0.6667, 0.1667, 0.3684], ["C", 0.8333, 0.5, 0.3684], ["C", 0.0, 0.8333, 0.3684], ["C", 0.0, 0.3333, 0.3684], ["H", 0.1667, 0.6667, 0.3448], ["H", 0.3333, 0.0, 0.3448], ["H", 0.1667, 0.1667, 0.3448], ["H", 0.3333, 0.5, 0.3448], ["H", 0.5, 0.8333, 0.3448], ["H", 0.5, 0.3333, 0.3448], ["H", 0.6667, 0.6667, 0.3448], ["H", 0.8333, 0.0, 0.3448], ["H", 0.6667, 0.1667, 0.3448], ["H", 0.8333, 0.5, 0.3448], ["H", 0.0, 0.8333, 0.3448], ["H", 0.0, 0.3333, 0.3448], ["Si", 0.9987, 0.5003, 0.0016], ["Si", 0.1647, 0.8316, 0.0027], ["Si", 0.9997, 0.9976, 0.9989], ["Si", 0.1644, 0.3314, 0.9993], ["Si", 0.3327, 0.6708, 0.9987], ["Si", 0.3311, 0.1612, 0.0009], ["Si", 0.4962, 0.4932, 0.0002], ["Si", 0.6649, 0.8288, 0.9997], ["Si", 0.5049, 0.999, 0.9986], ["Si", 0.6609, 0.3284, 0.9985], ["Si", 0.8332, 0.6656, 0.999], ["Si", 0.8352, 0.1717, 0.0005], ["C", 0.1663, 0.6652, 0.0145], ["C", 0.3359, 0.9973, 0.0139], ["C", 0.1655, 0.1657, 0.0135], ["C", 0.3315, 0.5011, 0.0121], ["C", 0.5, 0.8319, 0.0133], ["C", 0.4972, 0.3289, 0.0142], ["C", 0.6648, 0.663, 0.0136], ["C", 0.8324, 0.9997, 0.0121], ["C", 0.6661, 0.1662, 0.0137], ["C", 0.8298, 0.4967, 0.0129], ["C", 0.9978, 0.832, 0.0144], ["C", 0.0016, 0.3349, 0.0146], ["Si", 0.1669, 0.6661, 0.0559], ["Si", 0.3346, 0.9998, 0.0555], ["Si", 0.1662, 0.1665, 0.0552], ["Si", 0.3329, 0.5005, 0.0548], ["Si", 0.4998, 0.8329, 0.0552], ["Si", 0.4998, 0.3324, 0.0555], ["Si", 0.6664, 0.666, 0.0552], ["Si", 0.8331, 0.9998, 0.0548], ["Si", 0.6661, 0.1665, 0.0552], ["Si", 0.8321, 0.499, 0.0551], ["Si", 0.999, 0.8331, 0.0556], ["Si", 0.0004, 0.3336, 0.0558], ["C", 0.1667, 0.5, 0.0693], ["C", 0.3333, 0.8333, 0.0693], ["C", 0.1667, 1.0, 0.0693], ["C", 0.3333, 0.3333, 0.0693], ["C", 0.5, 0.6667, 0.0693], ["C", 0.5, 0.1667, 0.0693], ["C", 0.6667, 0.5, 0.0693], ["C", 0.8333, 0.8333, 0.0693], ["C", 0.6667, 1.0, 0.0693], ["C", 0.8333, 0.3333, 0.0693], ["C", 0.0, 0.6667, 0.0693], ["C", 0.0, 0.1667, 0.0693], ["Si", 0.1667, 0.5, 0.1111], ["Si", 0.3333, 0.8333, 0.1111], ["Si", 0.1667, 1.0, 0.1111], ["Si", 0.3333, 0.3333, 0.1111], ["Si", 0.5, 0.6667, 0.1111], ["Si", 0.5, 0.1667, 0.1111], ["Si", 0.6667, 0.5, 0.1111], ["Si", 0.8333, 0.8333, 0.1111], ["Si", 0.6667, 1.0, 0.1111], ["Si", 0.8333, 0.3333, 0.1111], ["Si", 0.0, 0.6667, 0.1111], ["Si", 0.0, 0.1667, 0.1111], ["C", 0.1667, 0.6667, 0.125], ["C", 0.3333, 0.0, 0.125], ["C", 0.1667, 0.1667, 0.125], ["C", 0.3333, 0.5, 0.125], ["C", 0.5, 0.8333, 0.125], ["C", 0.5, 0.3333, 0.125], ["C", 0.6667, 0.6667, 0.125], ["C", 0.8333, 0.0, 0.125], ["C", 0.6667, 0.1667, 0.125], ["C", 0.8333, 0.5, 0.125], ["C", 0.0, 0.8333, 0.125], ["C", 0.0, 0.3333, 0.125], ["Si", 0.1667, 0.6667, 0.1666], ["Si", 0.3333, 0.0, 0.1666], ["Si", 0.1667, 0.1667, 0.1666], ["Si", 0.3333, 0.5, 0.1666], ["Si", 0.5, 0.8333, 0.1666], ["Si", 0.5, 0.3333, 0.1666], ["Si", 0.6667, 0.6667, 0.1666], ["Si", 0.8333, 0.0, 0.1666], ["Si", 0.6667, 0.1667, 0.1666], ["Si", 0.8333, 0.5, 0.1666], ["Si", 0.0, 0.8333, 0.1666], ["Si", 0.0, 0.3333, 0.1666], ["C", 1.0, 0.5, 0.1804], ["C", 0.1667, 0.8333, 0.1804], ["C", 0.0, 0.0, 0.1804], ["C", 0.1667, 0.3333, 0.1804], ["C", 0.3333, 0.6667, 0.1804], ["C", 0.3333, 0.1667, 0.1804], ["C", 0.5, 0.5, 0.1804], ["C", 0.6667, 0.8333, 0.1804], ["C", 0.5, 1.0, 0.1804], ["C", 0.6667, 0.3333, 0.1804], ["C", 0.8333, 0.6667, 0.1804], ["C", 0.8333, 0.1667, 0.1804], ["Si", 1.0, 0.5, 0.2221], ["Si", 0.1667, 0.8333, 0.2221], ["Si", 0.0, 0.0, 0.2221], ["Si", 0.1667, 0.3333, 0.2221], ["Si", 0.3333, 0.6667, 0.2221], ["Si", 0.3333, 0.1667, 0.2221], ["Si", 0.5, 0.5, 0.2221], ["Si", 0.6667, 0.8333, 0.2221], ["Si", 0.5, 1.0, 0.2221], ["Si", 0.6667, 0.3333, 0.2221], ["Si", 0.8333, 0.6667, 0.2221], ["Si", 0.8333, 0.1667, 0.2221], ["C", 0.1667, 0.6667, 0.2361], ["C", 0.3333, 0.0, 0.2361], ["C", 0.1667, 0.1667, 0.2361], ["C", 0.3333, 0.5, 0.2361], ["C", 0.5, 0.8333, 0.2361], ["C", 0.5, 0.3333, 0.2361], ["C", 0.6667, 0.6667, 0.2361], ["C", 0.8333, 0.0, 0.2361], ["C", 0.6667, 0.1667, 0.2361], ["C", 0.8333, 0.5, 0.2361], ["C", 0.0, 0.8333, 0.2361], ["C", 0.0, 0.3333, 0.2361], ["H", 0.1667, 0.6667, 0.2597], ["H", 0.3333, 0.0, 0.2597], ["H", 0.1667, 0.1667, 0.2597], ["H", 0.3333, 0.5, 0.2597], ["H", 0.5, 0.8333, 0.2597], ["H", 0.5, 0.3333, 0.2597], ["H", 0.6667, 0.6667, 0.2597], ["H", 0.8333, 0.0, 0.2597], ["H", 0.6667, 0.1667, 0.2597], ["H", 0.8333, 0.5, 0.2597], ["H", 0.0, 0.8333, 0.2597], ["H", 0.0, 0.3333, 0.2597], ["Sc", 0.4745, 0.0194, 0.7367], ["O", 1.0, 0.0032, 0.6416], ["O", 0.8862, 0.8168, 0.8007], ["O", 0.1529, 0.8203, 0.6406], ["O", 0.2632, 0.0446, 0.8569], ["Sc", 0.3389, 0.5106, 0.6674], ["Ti", 0.501, 0.8212, 0.8421], ["O", 0.0118, 0.5108, 0.9643], ["O", 0.544, 0.683, 0.9101], ["O", 0.3279, 0.9475, 0.7734], ["O", 0.6405, 0.3099, 0.9623], ["O", 0.5256, 0.6748, 0.8526], ["Ti", 0.5169, 0.5357, 0.8789], ["O", 0.0219, 0.1319, 0.8726], ["O", 0.066, 0.9897, 0.7538], ["O", 0.9794, 0.3683, 0.7436], ["Ti", 0.2374, 0.7267, 0.7872], ["O", 0.3456, 0.3322, 0.6859], ["O", 0.3837, 0.8668, 0.8657], ["O", 0.5438, 0.2138, 0.6903], ["O", 0.7867, 0.4593, 0.8128], ["O", 0.202, 0.2842, 0.7476], ["O", 0.6505, 0.322, 0.6405], ["O", 0.3282, 0.6966, 0.9615], ["O", 0.516, 0.8597, 0.7467], ["Sc", 0.1695, 0.1355, 0.6709], ["O", 0.8373, 0.3057, 0.6877], ["O", 0.1099, 0.9535, 0.6921], ["O", 0.1489, 0.33, 0.963], ["O", 0.7218, 0.7379, 0.7479], ["O", 0.8157, 0.0261, 0.7232], ["Sc", 0.681, 0.17, 0.9351], ["Ti", 0.8433, 0.164, 0.7492], ["Ti", 0.6787, 0.6797, 0.6657], ["O", 0.0195, 0.19, 0.6836], ["Sc", 0.6442, 0.3035, 0.7854], ["O", 0.6381, 0.0087, 0.6848], ["Ti", 0.3139, 0.0309, 0.8118], ["O", 0.5085, 0.1507, 0.8199], ["O", 0.6282, 0.514, 0.691], ["Sc", 0.465, 0.2874, 0.9333], ["O", 0.5052, 0.006, 0.6403], ["Sc", 0.1452, 0.8847, 0.7318], ["O", 0.2516, 0.1459, 0.7989], ["O", 0.325, 0.1431, 0.9649], ["Sc", 0.1589, 0.9829, 0.9406], ["O", 0.8293, 0.6648, 0.9633], ["O", 0.7495, 0.2772, 0.8642], ["Sc", 0.2072, 0.4623, 0.7357], ["Sc", 0.0035, 0.7717, 0.6709], ["Sc", 0.8289, 0.1294, 0.8771], ["O", 0.5288, 0.9986, 0.9624], ["Sc", 0.6166, 0.5084, 0.7386], ["O", 0.9614, 0.6392, 0.8561], ["Ti", 0.5716, 0.7532, 0.7293], ["O", 0.517, 0.7114, 0.6861], ["O", 0.6684, 0.1661, 0.7565], ["O", 0.3591, 0.8724, 0.698], ["O", 0.3265, 0.0891, 0.7297], ["Sc", 0.5348, 0.1029, 0.8661], ["O", 0.3444, 0.1866, 0.6411], ["Ti", 0.5034, 0.3355, 0.6694], ["Ti", 0.209, 0.1791, 0.8745], ["Ti", 0.7883, 0.4616, 0.8533], ["O", 0.6627, 0.0081, 0.9078], ["Ti", 0.8825, 0.9083, 0.7694], ["O", 0.8304, 0.17, 0.641], ["O", 0.6526, 0.8092, 0.9634], ["O", 0.5269, 0.1734, 0.9076], ["O", 0.6438, 0.4972, 0.8575], ["O", 0.1606, 0.8069, 0.912], ["Ti", 0.9778, 0.5586, 0.7421], ["O", 0.4044, 0.7693, 0.8073], ["O", 0.1402, 0.5281, 0.9181], ["O", 0.1609, 0.8244, 0.9667], ["O", 0.849, 0.2063, 0.965], ["O", 0.0106, 0.9926, 0.9632], ["O", 0.0374, 0.7239, 0.7649], ["O", 0.1754, 0.8336, 0.8199], ["Ti", 0.0095, 0.3521, 0.6688], ["O", 0.7812, 0.4771, 0.7519], ["Ti", 0.6738, 0.186, 0.6679], ["O", 0.1732, 0.3515, 0.6404], ["Sc", 0.9618, 0.6757, 0.809], ["O", 0.3506, 0.6825, 0.6413], ["O", 0.8166, 0.8087, 0.6877], ["Ti", 0.0219, 0.3608, 0.9408], ["O", 0.6565, 0.0036, 0.8482], ["O", 0.6773, 0.8335, 0.6406], ["O", 0.2059, 0.6375, 0.7493], ["O", 0.4923, 0.4748, 0.9644], ["O", 0.4443, 0.5633, 0.7361], ["Sc", 0.8342, 0.0083, 0.6769], ["Sc", 0.1743, 0.8193, 0.866], ["O", 0.5069, 0.5049, 0.6404], ["Ti", 0.2793, 0.1831, 0.7586], ["O", 0.2457, 0.1514, 0.9117], ["Sc", 0.5333, 0.836, 0.933], ["O", 0.8211, 0.6666, 0.6407], ["O", 0.8691, 0.0715, 0.7798], ["O", 0.4936, 0.3303, 0.7637], ["O", 0.0897, 0.5777, 0.8033], ["O", 0.3406, 0.3737, 0.8721], ["O", 0.5883, 0.4712, 0.9115], ["Sc", 0.6534, 0.6291, 0.9411], ["O", 0.1698, 0.4794, 0.6915], ["Ti", 0.4578, 0.855, 0.67], ["Ti", 0.1602, 0.6767, 0.94], ["O", 0.0018, 0.4815, 0.641], ["O", 0.0093, 0.6671, 0.7086], ["O", 0.891, 0.2702, 0.912]]}, "definitions": "The barrier for holes is the channel's valence edge less the insulator's, and that for electrons is the insulator's conduction edge less the channel's. By our own rule, the glass's valence edge passes over one filled level for every 20 anions, which in oxides usually puts it 0.2 to 0.7 eV under the highest, and with nitrogen can put it further. Its conduction edge passes over up to as many empty levels that are spread over fewer than ten atoms.", "run_times": ["r²SCAN and HSE06 on the channel's crystal (8 atoms): 8 s on 16 vCPUs (Intel Xeon).", "melt, quench and vibrations of the glass with PET-MAD, 6 runs (110 atoms): 2,311 to 3,301 s each on 4 vCPUs (AMD EPYC).", "r²SCAN relaxation of the glass in the DFT code, 6 runs (110 atoms): 186 to 826 s each on 16 vCPUs (AMD EPYC, Intel Xeon).", "levels of the glass in the DFT code, once with HSE06 and twice with dielectric-dependent PBE0, 6 runs (110 atoms): 238 to 871 s each on 16 vCPUs (AMD EPYC, Intel Xeon).", "melt and quench of the insulator on the channel with PET-MAD, 10 runs (279 atoms): 849 to 1,661 s each on 16 vCPUs (AMD EPYC, Intel Xeon).", "r²SCAN relaxation of the stack in the DFT code, 10 runs (375 atoms): 186 to 400 s each on 16 vCPUs (AMD EPYC, Intel Xeon)."]}